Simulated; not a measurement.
{"material": "amorphous Zr₆₄Si₃₆ oxide", "family": "amorphous high-κ oxides", "design": {"base": "Zr", "second": "Si", "second_percent": 36, "third": null, "third_percent": 0, "fourth": null, "fourth_percent": 0, "nitrogen": 0}, "nominal_atomic_percent": {"O": 66.67, "Si": 12.0, "Zr": 21.33}, "method": "One cell of this glass, which learned potentials quenched from the melt and DFT then relaxed. One cell's values scatter about the glass's. Springs kept the hot anions from pairing. So fast a quench leaves more disorder than a real glass has, and the composition may really crystallise or unmix. VASP then calculated the cells in r²SCAN+rVV10 at one k-point, without spin. A cell counts as relaxed if no force is over 0.15 eV/Å. A learned potential proposes how the ions follow a strain or a field, and directions in which it slides are pinned. That can leave one cell's modulus a fifth too high. The moduli are Voigt's averages, an upper bound. Neighbours are counted within 1.32 times the cation's usual distance to its three nearest anions, and their means are over the cations. The mean bond length averages each kind of bond's median. The formation energy is from the elements' crystals and molecules, whose runs had their own cutoff and k-meshes, with no correction. The electrons' responses are plain r²SCAN's. The spectrum is of independent electrons on a finer mesh, with the empty bands raised by HSE06's shift. Tauc's line is fitted where α is 30,000 to 200,000 per cm, and no gap is given where it ends well below the cells' lowest transitions. The index is at 633 nm, from ε∞ in a finite field, with that spectrum's dispersion.", "check_against_measurements": {"summary": "Against measurements on dense films and bulk glasses of oxides and oxynitrides, this method's mean error, and its root-mean-square error in a change, were: density 1% low and 5% (45 cases); Young's modulus 18% low and 21% (29 cases); index 1% high and 3% (34 cases); dielectric constant κ 3% low and 37% (76 cases); Tauc gap 13% low and 23% (31 cases, and 1 with no value). Over amorphous materials of all sorts, they were 1% high and 2% for 50 bond lengths, and 1% high and 13% for 53 coordination numbers. No formation energy or thermal conductivity was compared.", "properties": {"density": {"bar": "met", "least_change_taken_as_resolved": "12%"}, "Young's modulus": {"bar": "missed, with an error in a change of 21% (23% among films), against a bar of 11% and 64% for predicting no change", "least_change_taken_as_resolved": "26%"}, "refractive index": {"bar": "missed, with an error in a change of 4.1% among films, against a bar of 3.5% and 19% for predicting no change", "least_change_taken_as_resolved": "7%"}, "dielectric constant κ": {"bar": "missed, with an error in a change of 37% (45% among films), against a bar of 15% and 90% for predicting no change", "least_change_taken_as_resolved": "57%"}, "Tauc gap": {"bar": "missed, with an error in a change of 23%, against a bar of 9% and 39% for predicting no change", "least_change_taken_as_resolved": "26%"}, "mean bond length": {"bar": "missed, with an error in a change of 2.7% among films, against a bar of 2% and 22% for predicting no change", "least_change_taken_as_resolved": "4%"}, "mean coordination number": {"bar": "missed, with an error in a change of 13% (15% among films), against a bar of 10% and 69% for predicting no change", "least_change_taken_as_resolved": "17%"}}}, "known_limit": "In the comparison with measurements, five of nine films with much La or Zr had a calculated κ of 1.6 to 1.8 times the measured one, though two of LaLuO₃ had a third too little. So a rise in κ that comes from adding either may not be real.", "atoms_in_the_cell": {"O": 66, "Si": 12, "Zr": 21}, "density_g_per_cm3": 4.461, "youngs_modulus_gpa": 127.933, "mean_coordination": 5.636, "mean_bond_length_angstrom": 2.014, "formation_energy_ev_per_atom": -3.374, "static_dielectric_constant": 14.566, "refractive_index": 1.966, "tauc_gap_ev": 5.271, "bulk_modulus_gpa": 103.473, "shear_modulus_gpa": 49.436, "electronic_dielectric_constant": 3.757, "hse06_gap_between_levels_at_gamma_ev": 5.051, "failures": [], "structure_from_the_learned_potential": {"cubic_cell_side_angstrom": 10.746, "positions_angstrom": {"O": [[6.635, 4.805, 10.344], [1.844, 4.169, 4.712], [2.272, 8.862, 2.421], [9.183, 8.395, 2.073], [4.739, 4.511, 8.543], [2.626, 3.935, 7.068], [4.465, 10.02, 2.908], [6.56, 2.493, 8.766], [10.12, 1.978, 4.83], [2.606, 9.885, 10.369], [0.06, 9.621, 0.538], [8.964, 3.944, 3.216], [1.819, 1.078, 2.265], [8.195, 1.499, 3.506], [9.403, 1.368, 8.75], [2.525, 8.986, 7.666], [0.431, 3.154, 2.864], [7.795, 2.144, 6.56], [10.713, 5.703, 1.569], [5.47, 8.644, 5.505], [7.128, 5.276, 4.594], [6.764, 9.714, 9.866], [9.958, 1.542, 1.806], [1.266, 1.706, 7.58], [0.676, 10.341, 8.741], [9.079, 9.448, 8.97], [4.84, 8.902, 8.279], [6.62, 10.322, 7.144], [6.386, 3.202, 3.103], [1.991, 7.135, 0.163], [6.425, 0.294, 4.756], [2.935, 7.077, 4.942], [2.217, 5.782, 2.736], [1.372, 3.36, 0.632], [7.126, 7.802, 7.89], [2.232, 1.639, 5.267], [0.152, 7.282, 3.762], [8.696, 5.681, 8.896], [7.339, 7.272, 0.143], [7.317, 5.478, 1.971], [2.189, 4.731, 9.424], [7.087, 7.935, 3.606], [0.926, 1.241, 10.654], [3.061, 6.572, 8.01], [5.202, 2.8, 6.305], [10.289, 4.821, 5.493], [9.936, 10.44, 6.649], [7.38, 10.125, 2.025], [1.41, 9.827, 5.086], [7.278, 4.418, 7.363], [9.263, 3.744, 10.611], [4.517, 8.38, 0.737], [4.416, 7.171, 2.787], [8.842, 7.203, 5.906], [4.245, 1.727, 3.628], [4.958, 6.76, 9.786], [5.35, 6.38, 6.675], [0.411, 7.329, 6.88], [8.938, 9.618, 4.366], [4.193, 4.804, 0.804], [4.326, 4.894, 4.106], [3.991, 10.589, 6.004], [9.861, 7.367, 10.676], [3.517, 2.295, 9.605], [10.496, 3.886, 7.859], [5.743, 1.796, 0.868]], "Si": [[6.524, 2.962, 7.167], [3.873, 8.689, 2.186], [7.371, 4.446, 3.248], [3.242, 4.968, 8.158], [1.101, 10.389, 10.34], [6.447, 9.207, 8.392], [8.074, 9.066, 3.054], [3.463, 6.176, 3.73], [5.574, 10.227, 5.856], [9.615, 2.376, 3.212], [0.755, 2.063, 1.502], [9.855, 10.639, 8.284]], "Zr": [[0.328, 5.106, 3.603], [2.014, 10.7, 6.812], [5.246, 3.154, 10.287], [0.754, 3.122, 6.066], [9.85, 5.93, 7.17], [6.42, 5.96, 8.554], [8.731, 3.266, 8.846], [8.441, 9.011, 0.087], [1.691, 2.714, 9.304], [6.896, 7.044, 5.406], [3.838, 7.814, 6.55], [6.161, 1.215, 2.712], [5.624, 6.416, 0.909], [2.207, 5.212, 0.717], [0.412, 7.822, 1.582], [8.806, 5.686, 0.327], [8.467, 0.722, 5.372], [3.397, 8.188, 9.623], [2.756, 0.23, 3.695], [10.527, 8.449, 5.343], [3.762, 3.172, 4.975]]}}, "structure_relaxed_by_dft": {"cubic_cell_side_angstrom": 10.719, "positions_angstrom": {"O": [[6.62, 4.784, 10.327], [1.834, 4.158, 4.678], [2.279, 8.846, 2.424], [9.153, 8.33, 2.069], [4.731, 4.505, 8.52], [2.616, 3.935, 7.028], [4.476, 9.995, 2.915], [6.546, 2.487, 8.743], [10.091, 1.962, 4.807], [2.606, 9.874, 10.375], [0.047, 9.609, 0.55], [8.932, 3.941, 3.21], [1.813, 1.072, 2.249], [8.158, 1.496, 3.494], [9.379, 1.356, 8.735], [2.521, 8.973, 7.669], [0.416, 3.147, 2.842], [7.799, 2.153, 6.547], [10.709, 5.682, 1.553], [5.454, 8.633, 5.487], [7.112, 5.256, 4.606], [6.756, 9.699, 9.849], [9.918, 1.526, 1.793], [1.239, 1.705, 7.555], [0.681, 10.315, 8.725], [9.055, 9.405, 8.929], [4.836, 8.888, 8.252], [6.618, 10.312, 7.12], [6.348, 3.201, 3.075], [1.989, 7.131, 0.165], [6.413, 0.305, 4.739], [2.914, 7.066, 4.935], [2.212, 5.778, 2.724], [1.377, 3.352, 0.628], [7.116, 7.786, 7.85], [2.213, 1.638, 5.251], [0.159, 7.263, 3.746], [8.692, 5.643, 8.888], [7.318, 7.241, 0.114], [7.293, 5.479, 1.976], [2.179, 4.727, 9.394], [7.05, 7.895, 3.593], [0.904, 1.247, 10.623], [3.047, 6.564, 7.991], [5.197, 2.772, 6.283], [10.255, 4.801, 5.49], [9.928, 10.42, 6.625], [7.37, 10.085, 2.012], [1.416, 9.796, 5.078], [7.257, 4.423, 7.345], [9.26, 3.721, 10.609], [4.527, 8.366, 0.734], [4.407, 7.154, 2.784], [8.834, 7.177, 5.904], [4.226, 1.717, 3.615], [4.935, 6.744, 9.76], [5.33, 6.372, 6.667], [0.435, 7.317, 6.861], [8.909, 9.578, 4.355], [4.187, 4.783, 0.805], [4.325, 4.891, 4.113], [3.979, 10.583, 5.993], [9.854, 7.348, 10.635], [3.485, 2.292, 9.55], [10.487, 3.864, 7.858], [5.716, 1.766, 0.849]], "Si": [[6.514, 2.961, 7.145], [3.882, 8.673, 2.181], [7.338, 4.438, 3.246], [3.234, 4.958, 8.128], [1.1, 10.37, 10.328], [6.443, 9.194, 8.37], [8.049, 9.019, 3.044], [3.451, 6.164, 3.727], [5.559, 10.218, 5.839], [9.577, 2.37, 3.196], [0.742, 2.061, 1.494], [9.833, 10.604, 8.261]], "Zr": [[0.323, 5.102, 3.601], [2.008, 10.686, 6.805], [5.213, 3.135, 10.257], [0.741, 3.103, 6.041], [9.847, 5.91, 7.174], [6.408, 5.953, 8.553], [8.704, 3.253, 8.841], [8.424, 8.986, 0.087], [1.648, 2.72, 9.272], [6.883, 7.028, 5.41], [3.826, 7.808, 6.538], [6.138, 1.204, 2.693], [5.61, 6.394, 0.917], [2.197, 5.197, 0.71], [0.424, 7.804, 1.578], [8.8, 5.668, 0.336], [8.442, 0.716, 5.361], [3.385, 8.178, 9.598], [2.742, 0.219, 3.684], [10.509, 8.427, 5.33], [3.756, 3.16, 4.956]]}}, "run_times": ["melt and quench on the learned potential PET-MAD-S 1.6 (with VASP's single points, to correct its pressure), 6 runs (99 to 102 atoms): 3,391 to 7,333 s each on 4 vCPUs (AMD EPYC, Intel Xeon).", "r²SCAN+rVV10 relaxation in VASP, 6 runs (99 to 102 atoms): 385 to 1,460 s each on 16 vCPUs (AMD EPYC).", "r²SCAN response to a field in VASP, 4 runs (99 to 102 atoms): 838 to 2,083 s each on 16 vCPUs (AMD EPYC, Intel Xeon).", "r²SCAN+rVV10 force constants in VASP, 4 runs (99 to 102 atoms): 378 to 814 s each on 16 vCPUs (AMD EPYC, Intel Xeon).", "r²SCAN+rVV10 elastic constants in VASP, 6 runs (99 to 102 atoms): 759 to 1,313 s each on 16 vCPUs (AMD EPYC).", "HSE06 levels in VASP, 4 runs (99 to 102 atoms): 153 to 330 s each on 16 vCPUs (AMD EPYC, Intel Xeon).", "r²SCAN optical spectrum in VASP, 4 runs (99 to 102 atoms): 427 to 929 s each on 16 vCPUs (AMD EPYC, Intel Xeon)."]}